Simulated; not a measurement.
{"formula": "BaLa2VN4", "space_group": "Cmcm", "property": "Bader charges", "method": {"name": "r²SCAN, with Bader's analysis of the density", "program": "our DFT code", "known_error": "In our tests on over 100 crystals, our DFT code's and VASP's mean charges of an element differed by 0.01 e in the median, and by about 0.3 e at most, in perchlorates, where our DFT code's match a calculation with all the electrons."}, "notes": ["Sites are numbered by element in the order of the structure's list, and are given only where an element's atoms differ by 0.05 e or more.", "A Bader charge is not an oxidation state: in a salt it's usually smaller, and in an alloy it also counts how the atoms share the space.", "Our own script averages the atoms' charges, and gives any maximum of the density on a bond between two like atoms of a non-metal or metalloid to those atoms.", "Electrons between the atoms, as in an electride, count as an atom's unless the density has a maximum there."], "caution": "The crystal's structure or ground state is in some doubt; see the notes after the results.", "values": {"mean_charges_e": {"Ba": 1.35, "La": 1.76, "V": 1.75, "N": -1.66}, "charges_of_unlike_sites_e": {"N1": -1.79, "N2": -1.67, "N3": -1.58}, "mean_basin_volumes_Å3": {"Ba": 26.1, "La": 20.1, "V": 8.8, "N": 16.8}}, "structure": {"cell": {"a": 3.579, "b": 12.758, "c": 12.47}, "sites": [["Ba", "4c", 0, 0.09, 0.25], ["La", "8f", 0, 0.3697, 0.0411], ["V", "4c", 0, 0.8193, 0.25], ["N", "4a", 0, 0, 0], ["N", "4c", 0, 0.3897, 0.25], ["N", "8f", 0, 0.2592, 0.6328]], "relaxed_in": "r²SCAN", "starting_structure": "a calculated one from the Alexandria database"}, "ground_state": {"method": "r²SCAN", "program": "our DFT code", "energy_above_hull_meV_per_atom": 86, "magnetic_order": "ferromagnetic", "kind_of_order_is_decided_in_this_method": false}, "notes_on_the_results": {"notes": ["The remaining notes are on the crystal's structure and ground state.", "The magnetic order is undecided, since the lowest states are too close to rank with confidence. DFT often gives a metal weak moments that the real one lacks, so this one's may not be real."]}, "run_times": {"this_property": ["Our DFT code, r²SCAN single point with Bader charges (16 atoms, 300 k-points, spin-polarised): 50 s on 16 vCPUs (Intel Xeon)."]}}